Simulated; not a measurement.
{"formula": "CaAgVO4", "space_group": "Pnma", "property": "Bader charges", "method": {"name": "r²SCAN, with Bader's analysis of the density", "program": "our DFT code", "known_error": "In our tests on over 100 crystals, our DFT code's and VASP's mean charges of an element differed by 0.01 e in the median, and by about 0.3 e at most, in perchlorates, where our DFT code's match a calculation with all the electrons."}, "notes": ["Sites are numbered by element in the order of the structure's list, and are given only where an element's atoms differ by 0.05 e or more.", "A Bader charge is not an oxidation state: in a salt it's usually smaller, and in an alloy it also counts how the atoms share the space.", "Our own script averages the atoms' charges, and gives any maximum of the density on a bond between two like atoms of a non-metal or metalloid to those atoms.", "The remaining notes are on the crystal's structure and ground state.", "r²SCAN puts Cu's and Ag's filled d levels too high, so such a compound's gap is typically 0.8 to 1.5 eV too narrow, and can close."], "values": {"mean_charges_e": {"Ag": 0.68, "Ca": 1.64, "V": 2.25, "O": -1.14}, "charges_of_unlike_sites_e": {"O1": -1.08, "O2": -1.09, "O3": -1.19}, "mean_basin_volumes_Å3": {"Ag": 18.9, "Ca": 11.9, "V": 7.3, "O": 14.7}}, "structure": {"cell": {"a": 7.035, "b": 5.896, "c": 9.346}, "sites": [["Ag", "4c", 0.2166, 0.25, 0.062], ["Ca", "4c", 0.4988, 0.25, 0.7651], ["V", "4c", 0.2417, 0.25, 0.3967], ["O", "4c", 0.0316, 0.25, 0.4844], ["O", "4c", 0.4191, 0.25, 0.5207], ["O", "8d", 0.2434, 0.509, 0.79]], "relaxed_in": "r²SCAN", "starting_structure": "a calculated one from the Materials Cloud three-dimensional crystals database, as copied in the data set Massive Atomic Diversity"}, "ground_state": {"method": "r²SCAN", "program": "our DFT code", "energy_above_hull_meV_per_atom": 0, "magnetic_order": "none"}, "run_times": {"this_property": ["Our DFT code, r²SCAN single point with Bader charges (28 atoms, 96 k-points): 14 s on 16 vCPUs (AMD EPYC)."]}}